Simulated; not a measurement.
{"material": "amorphous SiO₂/largely crystalline HfO₂ with an oxide layer of 75% W and 25% Lu", "family": "dipole layers between amorphous silica and largely crystalline hafnia", "design": {"dopant": "Lu", "codopant": "W", "share": 75}, "added_cations_1e14_per_cm2": {"Lu": 1.81, "W": 5.44}, "method": "Learned potentials made this structure. NEP89 quenched the two films, and PET-MAD relaxed them, and then, with every mass set to 25 u, melted the middle of the stack at 5000 K, held it at 3200 K for 4.5 ps, cooled it to 1400 K in 9 ps and then to 100 K, and relaxed it. r²SCAN at 500 eV (PAW, Γ point, dipole correction) then relaxed it for up to 12 steps, towards 0.12 eV/Å. Atoms tagged 0 stayed where the potentials put them, and those tagged 2 moved as one body. The undoped stacks' and crystalline oxides' values were calculated beforehand in the DFT code, with the same PAW files. A threshold shift is the vacuum step of a blank, which is the same stack with a layer of HfO₂, less this stack's.", "check_against_measurements": "This method missed its check: for six elements, differences between mean shifts were 0.32 V off, where 0.25 was allowed and predicting no change gives 0.44. That supports a large change's direction, and not its size. The other quantities are unchecked. No measured shift was compared for Lu. No measured shift was compared for W.", "limits": "There is no silicon channel, gate metal or fixed charge, and the layer was put at the interface by hand. The potentials have no explicit long-range electrostatics. PET-MAD's energies favour large dipoles more than r²SCAN's do, so it probably exaggerates differences between layers. The slab's free faces can set its gap. The melt's height is fixed by an assumed volume for each oxide, which the added thickness mostly repeats.", "note": "This is one small glass. Its step scatters from glass to glass by 0.6 to 1.2 V, depending on the layer, so only the mean of many is a prediction. A state's shares are as the DFT code divides it among the atoms, and another division would give other shares.", "zero_of_the_shifts": "The blank only adds HfO₂ to HfO₂, which should shift nothing, yet its vacuum step lies 0.26 ± 0.05 V from that of the stack with no layer, for an unknown cause. So the zero of these shifts is unsure by about that much, and those from the blank were mostly more negative than the measured ones. This layer's mean shift is negative from the blank and positive from the stack with no layer, so the calculation doesn't show which way it moves a threshold.", "threshold_shift_of_all_cells_V": {"mean": -0.038, "standard_error": 0.074, "cells": 126, "mean_from_the_stack_with_no_layer": 0.243}, "r2SCAN": {"vacuum_step_hafnia_less_silica_eV": 0.998, "slab_gap_eV": 2.215, "highest_filled_state_shares": {"O": 0.95, "Si": 0.0, "Hf": 0.05, "W": 0.0, "Lu": 0.0}, "lowest_empty_state_shares": {"O": 0.58, "Si": 0.42, "Hf": 0.0, "W": 0.0, "Lu": 0.0}, "threshold_shift_V": -1.746, "largest_force_left_eV_per_angstrom": 0.911, "dopants": {"Lu": {"effective_coordination_number": 4.58, "oxygen_bond_angstrom": 2.155, "share_of_its_oxygens_on_Si": 0.0, "share_of_its_oxygens_on_Hf": 0.33}, "W": {"effective_coordination_number": 4.14, "oxygen_bond_angstrom": 1.811, "share_of_its_oxygens_on_Si": 0.04, "share_of_its_oxygens_on_Hf": 0.46}}, "Si_O_Si_bridges": 47, "oxygens_on_one_Si": 1, "O_O_bonds": 0}, "structure_from_the_learned_potentials": {"cell_angstrom": [10.5, 10.5, 30.0], "elements": "O Si Si O Si Si O O O O O O O O Si Si O Si O O Si O Si O O O O O O O O O Si Si Si Si O Si O O O O O O O O O Si Si Si O O Si O Si Si Si O O Si O Si O O O O O O O O Si O O O O Hf O Hf Hf O O Hf O O Hf O O O O O O O O O Hf O O O O Hf Hf O Hf Hf Hf O O Hf O Hf O O Hf Hf Hf O Hf O Hf Hf O Hf O O O O O O O O O O O O Hf O O Hf O O Hf Hf O O W O O Lu O O O O O O O O O W Lu O O W O W O O O W O O O W O", "tags": "00111101010010011110101010000111100000111001111110000100010111100000100121211221211121122222111212121221122221222221121211111112212111122221121211111111111111111111111111111", "positions_angstrom": [[3.792, 8.636, 7.488], [7.759, 6.128, 5.755], [10.258, 1.068, 9.079], [2.944, 8.207, 15.187], [0.141, 8.616, 8.791], [2.147, 9.405, 10.885], [2.529, 9.743, 5.559], [4.204, 5.223, 9.696], [0.84, 8.974, 7.362], [9.658, 7.359, 8.823], [9.82, 1.981, 7.891], [0.315, 0.647, 5.871], [1.199, 8.451, 9.978], [5.934, 2.507, 5.464], [5.158, 8.145, 8.229], [5.93, 0.472, 11.654], [8.404, 2.986, 11.213], [3.215, 1.145, 8.937], [2.409, 1.842, 14.946], [5.305, 6.587, 7.847], [0.798, 1.351, 11.916], [7.894, 6.068, 7.366], [4.906, 5.214, 11.172], [7.062, 10.428, 5.419], [6.538, 3.059, 9.405], [6.581, 5.103, 5.307], [7.075, 1.338, 7.617], [5.059, 8.904, 5.182], [7.426, 7.683, 5.346], [5.087, 8.334, 9.804], [3.181, 8.523, 11.694], [6.32, 0.546, 10.063], [7.526, 3.99, 10.302], [0.003, 4.905, 5.894], [1.467, 10.311, 6.644], [2.9, 5.617, 5.688], [6.392, 8.9, 7.487], [5.436, 4.038, 5.772], [4.029, 4.044, 11.874], [4.889, 6.683, 11.854], [0.376, 1.749, 10.323], [0.161, 3.307, 5.741], [8.515, 2.015, 5.568], [6.495, 4.896, 11.129], [1.213, 10.293, 11.856], [9.925, 1.505, 12.714], [3.096, 2.441, 9.903], [8.421, 2.11, 12.572], [6.109, 1.602, 8.855], [7.073, 1.446, 5.998], [10.377, 5.223, 7.493], [4.625, 1.343, 8.196], [3.629, 8.592, 5.852], [8.629, 4.905, 9.523], [6.535, 8.962, 5.848], [9.963, 1.967, 6.27], [4.356, 5.309, 8.112], [2.06, 2.276, 12.249], [9.2, 5.596, 5.173], [3.489, 2.569, 11.52], [2.997, 10.363, 9.884], [4.744, 8.22, 11.391], [9.819, 10.058, 9.1], [1.372, 5.433, 5.22], [4.016, 4.548, 5.101], [2.956, 5.472, 7.313], [5.168, 4.098, 7.387], [2.117, 0.875, 7.717], [4.013, 2.569, 17.255], [3.246, 7.139, 5.28], [9.157, 5.873, 8.346], [7.24, 0.977, 12.477], [4.223, 7.478, 24.899], [0.932, 2.608, 17.272], [0.726, 10.292, 24.854], [5.977, 0.18, 20.76], [10.278, 4.624, 18.918], [0.725, 3.672, 23.364], [4.226, 8.924, 23.377], [10.416, 7.645, 14.523], [5.977, 5.087, 22.883], [2.5, 5.322, 20.756], [9.612, 9.434, 19.162], [7.684, 10.075, 17.628], [4.224, 3.672, 23.366], [0.75, 6.446, 21.093], [2.473, 6.728, 19.306], [5.977, 10.337, 22.893], [0.724, 5.038, 24.839], [7.723, 10.292, 24.854], [7.727, 5.039, 24.839], [2.475, 5.086, 22.883], [7.757, 4.378, 21.156], [0.669, 9.21, 21.281], [2.434, 0.086, 20.788], [7.722, 2.234, 24.895], [4.221, 6.419, 21.028], [7.722, 7.479, 24.898], [5.845, 9.302, 19.132], [5.974, 6.334, 24.469], [7.718, 8.323, 19.183], [4.223, 2.232, 24.897], [0.725, 8.926, 23.379], [0.859, 2.717, 19.407], [5.576, 0.034, 17.356], [2.476, 2.557, 23.082], [9.475, 7.811, 23.088], [7.725, 8.925, 23.378], [9.474, 10.338, 22.898], [5.914, 5.198, 20.678], [5.974, 7.811, 23.086], [2.474, 10.338, 22.895], [9.474, 6.333, 24.469], [9.473, 1.09, 24.478], [2.474, 6.334, 24.469], [0.658, 1.254, 20.915], [9.61, 5.196, 20.804], [0.725, 2.234, 24.894], [9.422, 0.171, 20.812], [5.974, 1.087, 24.476], [2.412, 9.15, 19.396], [0.768, 7.885, 19.62], [2.504, 3.956, 19.257], [4.251, 9.189, 21.236], [0.687, 3.87, 21.201], [2.78, 4.564, 15.961], [7.698, 1.157, 20.904], [9.474, 2.559, 23.084], [4.229, 10.29, 24.851], [4.232, 1.223, 21.056], [4.226, 5.038, 24.84], [7.845, 4.882, 18.231], [6.366, 6.924, 19.802], [9.596, 1.556, 18.923], [4.18, 7.885, 19.616], [9.475, 5.086, 22.882], [5.973, 2.558, 23.083], [7.723, 3.673, 23.365], [2.475, 7.812, 23.087], [4.229, 3.878, 21.251], [4.159, 2.631, 19.52], [2.474, 1.089, 24.477], [7.755, 9.113, 21.129], [0.725, 7.478, 24.898], [4.528, 7.94, 16.026], [4.621, 1.434, 11.844], [6.046, 1.188, 15.75], [4.762, 4.943, 16.969], [6.574, 4.015, 16.271], [5.942, 8.998, 15.776], [5.339, 3.152, 14.067], [8.182, 7.335, 17.4], [8.574, 1.769, 16.322], [3.93, 9.523, 17.236], [5.648, 1.323, 18.937], [0.026, 10.262, 16.545], [9.178, 6.838, 19.663], [9.174, 5.838, 17.746], [1.041, 8.447, 16.063], [4.55, 7.023, 17.686], [0.385, 7.269, 17.651], [6.652, 2.741, 15.074], [5.031, 6.374, 15.323], [2.455, 2.848, 16.335], [5.26, 4.332, 18.987], [5.61, 9.427, 12.059], [8.122, 2.961, 13.898], [9.201, 0.582, 17.42], [7.917, 6.416, 13.763], [9.54, 5.247, 16.009], [2.47, 1.447, 19.235], [9.518, 6.083, 14.28], [10.275, 5.137, 13.051]]}, "structure_after_r2SCAN": {"cell_angstrom": [10.5, 10.5, 30.0], "elements": "O Si Si O Si Si O O O O O O O O Si Si O Si O O Si O Si O O O O O O O O O Si Si Si Si O Si O O O O O O O O O Si Si Si O O Si O Si Si Si O O Si O Si O O O O O O O O Si O O O O Hf O Hf Hf O O Hf O O Hf O O O O O O O O O Hf O O O O Hf Hf O Hf Hf Hf O O Hf O Hf O O Hf Hf Hf O Hf O Hf Hf O Hf O O O O O O O O O O O O Hf O O Hf O O Hf Hf O O W O O Lu O O O O O O O O O W Lu O O W O W O O O W O O O W O", "tags": "00111101010010011110101010000111100000111001111110000100010111100000100121211221211121122222111212121221122221222221121211111112212111122221121211111111111111111111111111111", "positions_angstrom": [[3.792, 8.636, 7.488], [7.759, 6.128, 5.755], [10.198, 1.097, 9.13], [2.099, 7.912, 15.392], [0.137, 8.628, 8.798], [2.096, 9.446, 10.898], [2.529, 9.743, 5.559], [4.094, 5.236, 9.675], [0.84, 8.974, 7.362], [9.643, 7.375, 8.787], [9.82, 1.981, 7.891], [0.315, 0.647, 5.871], [1.189, 8.449, 9.984], [5.934, 2.507, 5.464], [5.158, 8.145, 8.229], [5.97, 0.416, 11.577], [8.274, 3.213, 11.526], [3.2, 1.159, 8.936], [1.601, 1.863, 15.075], [5.305, 6.587, 7.847], [0.746, 1.401, 11.983], [7.894, 6.068, 7.366], [4.855, 5.231, 11.131], [7.062, 10.428, 5.419], [6.628, 2.961, 9.498], [6.581, 5.103, 5.307], [7.075, 1.338, 7.617], [5.059, 8.904, 5.182], [7.426, 7.683, 5.346], [5.043, 8.304, 9.801], [3.167, 8.608, 11.705], [6.37, 0.398, 9.975], [7.529, 4.028, 10.371], [0.003, 4.905, 5.894], [1.467, 10.311, 6.644], [2.9, 5.617, 5.688], [6.392, 8.9, 7.487], [5.436, 4.038, 5.772], [4.109, 3.98, 11.832], [4.765, 6.674, 11.856], [0.277, 1.803, 10.378], [0.161, 3.307, 5.741], [8.515, 2.015, 5.568], [6.436, 5.069, 10.884], [1.126, 10.33, 11.831], [9.88, 1.586, 12.771], [3.03, 2.469, 9.864], [8.334, 2.144, 12.762], [6.125, 1.551, 8.879], [7.073, 1.446, 5.998], [10.377, 5.223, 7.493], [4.625, 1.343, 8.196], [3.629, 8.592, 5.852], [8.66, 4.862, 9.51], [6.535, 8.962, 5.848], [9.963, 1.967, 6.27], [4.356, 5.309, 8.112], [2.094, 2.239, 12.243], [9.2, 5.596, 5.173], [3.5, 2.528, 11.478], [2.933, 10.372, 9.858], [4.707, 8.218, 11.402], [9.824, 10.072, 9.101], [1.372, 5.433, 5.22], [4.016, 4.548, 5.101], [2.956, 5.472, 7.313], [5.168, 4.098, 7.387], [2.117, 0.875, 7.717], [3.16, 2.076, 17.513], [3.246, 7.139, 5.28], [9.157, 5.873, 8.346], [7.294, 0.933, 12.337], [3.272, 7.258, 25.156], [0.146, 2.459, 17.483], [-0.226, 10.072, 25.111], [5.036, -0.05, 21.03], [9.214, 4.353, 19.159], [-0.226, 3.453, 23.621], [3.274, 8.704, 23.634], [9.642, 7.257, 14.739], [5.026, 4.868, 23.139], [1.565, 5.103, 21.012], [8.654, 9.244, 19.36], [6.701, 9.878, 17.883], [3.273, 3.452, 23.623], [-0.2, 6.22, 21.328], [1.53, 6.512, 19.56], [5.026, 10.117, 23.149], [-0.227, 4.818, 25.096], [6.771, 10.072, 25.11], [6.776, 4.819, 25.096], [1.524, 4.866, 23.14], [6.806, 4.168, 21.39], [-0.301, 8.982, 21.519], [1.478, -0.134, 21.048], [6.771, 2.014, 25.152], [3.28, 6.204, 21.265], [6.771, 7.259, 25.154], [4.884, 9.093, 19.365], [5.022, 6.114, 24.726], [6.742, 8.094, 19.426], [3.271, 2.012, 25.154], [-0.226, 8.706, 23.636], [-0.074, 2.507, 19.631], [4.595, -0.084, 17.622], [1.524, 2.338, 23.339], [8.524, 7.591, 23.344], [6.773, 8.705, 23.635], [8.522, 10.118, 23.154], [4.956, 4.966, 20.947], [5.022, 7.591, 23.343], [1.523, 10.119, 23.152], [8.522, 6.113, 24.726], [8.522, 0.871, 24.735], [1.523, 6.114, 24.726], [-0.311, 1.038, 21.139], [8.663, 4.971, 21.064], [-0.227, 2.014, 25.151], [8.475, -0.056, 21.084], [5.023, 0.867, 24.733], [1.446, 8.939, 19.636], [-0.175, 7.651, 19.873], [1.572, 3.736, 19.514], [3.301, 8.962, 21.476], [-0.26, 3.65, 21.435], [2.211, 4.397, 16.381], [6.77, 0.933, 21.164], [8.522, 2.339, 23.34], [3.277, 10.07, 25.108], [3.282, 0.997, 21.337], [3.274, 4.818, 25.096], [6.771, 4.708, 18.239], [5.432, 6.678, 20.044], [8.693, 1.331, 19.078], [3.233, 7.674, 19.855], [8.524, 4.866, 23.138], [5.021, 2.339, 23.34], [6.772, 3.453, 23.622], [1.524, 7.592, 23.344], [3.278, 3.664, 21.506], [3.216, 2.386, 19.804], [1.523, 0.869, 24.734], [6.814, 8.888, 21.363], [-0.227, 7.258, 25.155], [3.674, 7.75, 16.277], [4.612, 1.338, 11.571], [5.285, 1.043, 16.056], [4.212, 4.765, 17.22], [5.796, 3.785, 16.086], [5.004, 8.901, 15.999], [5.315, 2.407, 13.77], [7.271, 7.166, 17.629], [7.772, 1.377, 16.464], [3.006, 9.281, 17.486], [4.749, 1.108, 19.264], [-0.862, 9.892, 16.841], [8.207, 6.593, 19.895], [8.206, 5.632, 17.983], [0.195, 8.122, 16.324], [3.698, 6.813, 17.931], [-0.553, 6.988, 17.905], [6.247, 2.323, 15.228], [4.34, 6.246, 15.573], [1.696, 2.682, 16.589], [4.356, 4.061, 19.253], [5.64, 9.387, 12.033], [7.923, 2.654, 14.204], [8.306, 0.222, 17.697], [7.516, 5.686, 13.562], [8.688, 4.975, 16.278], [1.526, 1.223, 19.51], [8.968, 5.587, 14.5], [10.108, 4.614, 13.626]]}, "run_times": ["melt and quench of 2 cells with the learned potential PET-MAD, 64 runs (173 atoms): 2,756 to 6,761 s each on 4 vCPUs (AMD EPYC, Intel Xeon).", "r²SCAN relaxation, 127 runs (173 atoms): 136 to 1,190 s each on 16 vCPUs (AMD EPYC, Intel Xeon).", "HSE06 single point, 4 runs (173 atoms): 491 to 932 s each on 16 vCPUs (AMD EPYC, Intel Xeon)."]}